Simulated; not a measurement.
{"material": "amorphous B₅₅Si₂₈H₁₇ at 1.849 g/cm³", "nominal_atomic_percent": {"B": 55.0, "H": 17.0, "Si": 28.0}, "how_its_cells_were_made": "Learned potentials (NEPs) cooled 6 melts of about 112 atoms (starting temperature 2100 to 2300 K) at 4.7 to 18 K/ps, at the stated density. Of several coolings of each, the amorphous one of lowest energy was annealed by the learned potential PET-MAD. The amorphous ones were 6 from NEP89. VASP, in r²SCAN+rVV10 without spin, then relaxed each glass's atoms at 0 K. Springs hindered gas molecules from forming while it was hot. The density is an input. So fast a quench leaves far more dangling bonds than a real film has, and the composition may really crystallise or unmix.", "cell": "Number 1 of 6. One cell's values scatter about the glass's.", "atoms_in_the_cell": {"B": 63, "H": 19, "Si": 32}, "structure": {"method": "A learned potential's quench, last relaxed in r²SCAN+rVV10 by our DFT code.", "cubic_cell_side_angstrom": 11.282, "positions_angstrom": {"B": [[9.6, 4.21, 0.31], [9.59, 3.92, 3.74], [6.56, 8.15, 0.48], [6.46, 10.03, 3.76], [2.46, 3.02, 5.67], [10.24, 1.29, 1.2], [4.64, 8.85, 9.73], [8.85, 4.68, 8.26], [4.74, 10.17, 10.89], [3.08, 2.52, 4.09], [5.2, 3.85, 6.36], [2.8, 4.25, 4.39], [0.47, 6.87, 8.17], [5.67, 9.01, 4.99], [9.78, 8.07, 6.17], [8.35, 6.58, 5.62], [4.16, 9.57, 1.2], [5.71, 3.48, 4.69], [4.28, 3.65, 3.53], [5.22, 2.19, 5.88], [7.46, 2.49, 1.23], [6.84, 10.62, 2.18], [0.96, 6.53, 6.46], [8.63, 1.42, 2.17], [4.05, 7.46, 10.65], [10.08, 7.34, 7.86], [7.59, 9.08, 2.86], [8.45, 7.41, 7.25], [9.03, 2.22, 3.96], [10.89, 4.5, 6.21], [0.01, 5.85, 4.97], [10.64, 3.09, 1.21], [9.54, 4.14, 2.01], [9.09, 4.26, 6.57], [9.64, 5.15, 5.01], [9.94, 2.54, 10.97], [11.14, 3.85, 2.76], [8.82, 6.43, 8.64], [10.14, 1.06, 3.1], [7.91, 4.2, 1.16], [0.04, 7.56, 5.34], [5.96, 9.76, 0.9], [8.29, 3.14, 11.08], [6.03, 8.4, 3.38], [0.14, 8.07, 7.01], [8.35, 3.16, 2.6], [10.77, 2.55, 3.93], [4.79, 2.06, 4.23], [10.48, 5.69, 8.87], [3.67, 7.85, 1.09], [10.45, 4.11, 7.93], [3.87, 2.82, 6.83], [3.61, 1.68, 5.56], [6.23, 9.3, 10.47], [5.31, 8.29, 1.81], [5.76, 7.62, 10.3], [3.37, 9.03, 11.0], [0.16, 2.1, 2.38], [5.26, 6.99, 0.6], [0.48, 5.2, 7.71], [7.95, 5.73, 7.2], [9.81, 6.96, 4.64], [8.65, 1.49, 0.33]], "H": [[10.8, 0.35, 0.74], [7.67, 7.78, 0.71], [8.35, 6.78, 9.68], [7.64, 8.26, 7.46], [2.25, 9.35, 10.74], [1.82, 1.24, 10.91], [4.4, 9.01, 8.58], [6.83, 3.66, 4.33], [11.13, 8.77, 0.21], [7.1, 9.78, 9.82], [2.14, 6.49, 6.3], [6.28, 6.88, 9.52], [1.5, 4.69, 8.09], [7.82, 0.29, 2.28], [8.29, 0.52, 11.03], [0.6, 9.15, 7.26], [3.27, 0.53, 5.75], [4.57, 9.2, 5.42], [1.22, 7.24, 9.03]], "Si": [[4.23, 3.78, 1.52], [11.04, 7.57, 1.1], [6.45, 6.93, 4.69], [1.71, 10.84, 4.44], [4.98, 0.79, 10.35], [1.28, 5.2, 3.47], [1.86, 4.37, 11.27], [9.49, 8.25, 2.92], [10.85, 2.36, 9.02], [6.69, 1.05, 6.53], [0.46, 2.66, 5.71], [2.01, 1.43, 2.76], [6.11, 5.0, 7.56], [3.43, 5.68, 10.24], [1.89, 7.22, 2.2], [10.37, 1.06, 6.99], [1.17, 8.67, 3.97], [9.54, 10.14, 5.88], [7.53, 3.44, 9.31], [5.23, 0.5, 3.05], [7.17, 10.23, 5.67], [10.53, 10.38, 3.75], [4.62, 5.25, 4.96], [5.23, 4.32, 9.66], [5.5, 1.86, 1.08], [3.22, 10.82, 2.43], [5.95, 5.1, 0.7], [10.86, 5.61, 10.92], [8.6, 2.27, 6.0], [3.91, 2.47, 8.85], [6.54, 1.37, 8.8], [1.79, 2.39, 9.96]]}}, "density": {"method": "It's an input.", "g_per_cm3": 1.85}, "pressure": {"method": "The static pressure at that density, in r²SCAN+rVV10 by our DFT code.", "known_error": "It was within 1.5 GPa of VASP's in 19 films. It depends on the quench, and isn't a prediction of a deposited film's stress.", "gpa": -3.4}, "thermal_conductivity": {"method": "Calculated by the harmonic theory of Allen and Feldman, in r²SCAN+rVV10 without spin, by our plane-wave PAW DFT code. That relaxed the cell's atoms again at its volume, to 0.003 eV/Å, and found its force constants by perturbation theory, at 500 eV and the k-point (¼, ¼, ¼). They were interpolated to 4×4×4 wavevectors. The long-ranged forces of the Born charges are left out in this cell, where the filled and empty levels at that k-point, which may be a defect's, lie within 0.5 eV, and the levels there are smeared by 0.05 eV. A mode's diffusivity sums its couplings to the others by the heat flux, and we gave that sum's delta function a Gaussian's standard deviation of 1.7 meV, which is four spacings of the lower half of the modes. The modes have Bose–Einstein statistics, and the structure is frozen at every temperature. Anharmonicity, the long free paths of sound waves, any electrons' heat and a film's interfaces are left out.", "known_error": "It failed its check, and can read far too low. For 17 films of silicon nitride, silicon and carbon at room temperature, it gave a median 0.7 of the measured value, and 0.4 to 1.0 for eight in ten. It told them apart no better than one constant does. Hydrogenated silicon came out at a third of the measured value, and a bulk diamond-like carbon at under a tenth. Three carbon films read 0.8 to 1.5 at room temperature, and 0.4 to 0.9 at 100 K.", "cautions": ["Some of these results are doubtful; see the notes after them."], "at_300_k_w_per_m_k": 0.542, "along_x_y_and_z_at_300_k_w_per_m_k": [0.52, 0.565, 0.543], "by_temperature_w_per_m_k": {"100 K": 0.297, "150 K": 0.403, "200 K": 0.47, "250 K": 0.513, "300 K": 0.542, "400 K": 0.578, "500 K": 0.597, "600 K": 0.609}, "notes_on_the_results": {"cautions": ["In this cell, halving or doubling the Gaussian changes the value at 100 K by 14%."]}}, "run_times": ["r²SCAN+rVV10 relaxation, perturbation theory and Allen–Feldman sums in our DFT code (114 atoms): 533 s on 16 vCPUs (AMD EPYC)."]}